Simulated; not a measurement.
{"formula": "CuSbOS", "space_group": "P4/nmm", "property": "electric field gradients and quadrupole couplings", "method": {"name": "r²SCAN", "program": "dft", "known_error": "In our tests on 74 crystals, 83 quadrupole couplings of various elements lay typically 10% from the measured ones, and within 25% four times in five, though small ones can be far off."}, "notes": ["The gradients are for atoms at rest. Vzz is the tensor's principal value of largest size. A coupling is the size of eQVzz/h, for the isotope's tabulated quadrupole moment Q (Stone, IAEA, INDC(NDS)-0833, 2021).", "Spin–orbit coupling is left out, which can move the gradients at and beside Sb. In our tests it moved some heavy elements' by next to nothing, and Bi's in Bi₂Se₃ by over half.", "The remaining notes are on the crystal's structure and ground state.", "r²SCAN puts Cu's and Ag's filled d levels too high, so such a compound's gap is typically 0.6 to 1.1 eV too narrow, and can close."], "values": {"sites": {"Cu": {"Vzz_1e21_V_per_m2": -0.77, "asymmetry": 0.0, "Vzz_axis": "along c", "isotope": "63Cu", "quadrupole_coupling_size_MHz": 4.08, "highest_NQR_line_MHz": 2.04}, "Sb": {"Vzz_1e21_V_per_m2": -8.0, "asymmetry": 0.0, "isotope": "121Sb", "quadrupole_coupling_size_MHz": 105, "highest_NQR_line_MHz": 31.5}, "O": {"Vzz_1e21_V_per_m2": 0.019, "asymmetry": 0.0, "isotope": "17O", "quadrupole_coupling_size_MHz": 0.012, "highest_NQR_line_MHz": 0.004}, "S": {"Vzz_1e21_V_per_m2": 1.34, "asymmetry": 0.0, "isotope": "33S", "quadrupole_coupling_size_MHz": 2.26, "highest_NQR_line_MHz": 1.13}}}, "structure": {"origin_choice": 2, "cell": {"a": 3.757, "c": 8.593}, "sites": [["Cu", "2a", 0.75, 0.25, 0], ["Sb", "2c", 0.25, 0.25, 0.3569], ["O", "2b", 0.75, 0.25, 0.5], ["S", "2c", 0.25, 0.25, 0.8286]], "relaxed_in": "r²SCAN", "starting_structure": "a calculated one from the Open Quantum Materials Database"}, "ground_state": {"method": "r²SCAN", "program": "dft", "energy_above_hull_meV_per_atom": 116, "magnetic_order": "none"}, "notes_on_the_results": {"notes": ["By Löwdin's projections, Cu's d orbitals hold 9.81 electrons, and dxy + dx²−y² − (dxz + dyz)/2 − dz² is −0.01, with z along the axis of Vzz. These counts move charge from anions to cations, so they compare only between sites with like neighbours, and to about 0.03 electron. A positive imbalance makes Vzz more positive, but uneven p orbitals, which aren't counted, often outweigh it."]}, "run_times": {"this_property": ["r²SCAN single point with electric field gradients (8 atoms, 294 k-points): 8 s on 4 vCPUs (AMD EPYC).", "r²SCAN single point (8 atoms, 294 k-points): 13 s on 4 vCPUs (AMD EPYC).", "Together these used 84 vCPU-seconds."]}}